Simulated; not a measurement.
{"formula": "ZrTaCr4", "space_group": "F-43m", "property": "relaxed structure and formation energy", "method": {"name": "r²SCAN", "program": "dft", "known_error": "On alloys and other crystals with few anions or none in our tests, it missed measured formation enthalpies by 0.05 eV per atom and volumes by 1.5% on average. Its competing phases and elements may have used any of our builds. Put on one zero, their energies agreed within 0.13 meV per atom in nine of ten, but about one magnetic run in fifty ended in another state."}, "notes": ["A learned potential took the relaxation's first steps, and DFT finished it. No distortion of lower symmetry was looked for, except any that an order of spins or orbitals brings, so the crystal may be unstable against one.", "The values with spin–orbit coupling rest on a further run, with no atom moved. All the others leave it out.", "The hull is built from a list of measured and predicted phases of these elements, in the same method. Most of those were relaxed by a learned potential and then loosely by DFT, which in a few left the potential's cell as it was.", "In our tests the cohesive energies of 22 transition metals missed by 0.4 eV per atom on average, and a compound carries its elements' errors in proportion.", "The states at the Fermi level are averaged over about 0.1 eV.", "The formation energy is relative to ω-Zr (lower in r²SCAN than its usual form), bcc Ta and antiferromagnetic bcc Cr.", "Our list of phases has no other structure of this formula, so none was compared.", "The relaxed crystal is itself among the listed phases, one from the Materials Project.", "r²SCAN puts the magnetic metals Cr, Fe and Co too low in energy beside many of their compounds, so one that has been made can seem unstable, most of all where that element is among its competing phases. In our tests, the formation energies of CoSb, Co₂P, Zr₂Co, HfCo₂, FeGe, FeSi and Cr₃Si lay about 0.1 to 0.2 eV per atom above measured ones, but those of Pt's alloys with Cr or Fe (CrPt₃, FePt, FePt₃ and Fe₃Pt) lay about as far below."], "values": {"formation_energy_eV_per_atom": 0.12, "energy_above_hull_meV_per_atom": 122, "cohesive_energy_eV_per_atom": 4.48, "band_gap_eV": 0.0, "states_at_fermi_level_per_eV_per_atom": 0.53, "unenhanced_sommerfeld_coefficient_mJ_per_K2_per_mol_of_atoms": 1.25, "density_g_per_cm3": 9.31, "volume_Å3_per_atom": 14.28, "magnetic_order": "none", "formation_energy_with_spin_orbit_eV_per_atom": 0.118, "band_gap_with_spin_orbit_eV": 0.0, "states_at_fermi_level_with_spin_orbit_per_eV_per_atom": 0.54, "dimensions_of_bonding": 3, "is_polar": false, "nearest_neighbours_Å": {"Cr–Cr": 2.47, "Ta–Cr": 2.9, "Zr–Cr": 2.9}, "neighbours": {"Zr": "12 Cr at 2.90 Å and 4 Ta at 3.03 Å", "Ta": "12 Cr at 2.90 Å and 4 Zr at 3.03 Å", "Cr": "6 Cr (3 at 2.47 and 3 at 2.48 Å), 3 Ta at 2.90 Å and 3 Zr at 2.90 Å [icosahedron]"}, "lowest_mixture_of_other_formulas": [{"formula": "Cr", "share_of_atoms": 0.667}, {"formula": "Ta", "space_group": "P-42_1m", "share_of_atoms": 0.167, "formation_energy_eV_per_atom": -0.01, "lies_below_the_elements_reference": true, "structure_is_from": "the Materials Project"}, {"formula": "Zr", "share_of_atoms": 0.167}], "energy_above_that_mixture_meV_per_atom": 122}, "structure": {"cell": {"a": 6.998}, "sites": [["Zr", "4a", 0, 0, 0], ["Ta", "4c", 0.25, 0.25, 0.25], ["Cr", "16e", 0.6247, 0.6247, 0.6247]], "relaxed_in": "r²SCAN", "before_relaxation": {"source": "a calculated one from the Alexandria database", "space_group": "F-43m", "cell": {"a": 7.037}, "sites": [["Zr", "4a", 0, 0, 0], ["Ta", "4c", 0.25, 0.25, 0.25], ["Cr", "16e", 0.6247, 0.6247, 0.6247]]}}, "notes_on_the_results": {"notes": ["No lower state came from starting with parallel or opposed spins."]}, "run_times": {"relaxation_and_ground_state": ["The learned potential PET-OMat, first guess at the structure, which DFT may not use (6 atoms): 12 s on 4 vCPUs (AMD EPYC).", "r²SCAN single point, 18 runs: from 6 s (6 atoms, 7×7×7 k-mesh, light settings) to 58 s (12 atoms, 256 k-points, spin-polarised, light settings) on 4 vCPUs (AMD EPYC), summing to 7.0 min.", "r²SCAN single point (12 atoms, 216 k-points, spin-polarised, light settings): 12 s on 16 vCPUs (AMD EPYC).", "r²SCAN relaxation (6 atoms, 432 k-points, 5 steps): 9 s on 4 vCPUs (AMD EPYC).", "r²SCAN relaxation, 4 runs (12 atoms, 245 k-points, spin-polarised): from 27 s (6 steps) to 68 s (12 steps) on 16 vCPUs (AMD EPYC), summing to 3.1 min.", "r²SCAN single point with band energies (6 atoms, 8×8×8 k-mesh, bands at 96 k-points): 10 s on 4 vCPUs (AMD EPYC).", "r²SCAN single point with density of states (6 atoms, 6×6×6 k-mesh, 12×12×12 k-mesh for the density of states): 11 s on 4 vCPUs (AMD EPYC).", "r²SCAN+SOC single point with density of states (6 atoms, 6×6×6 k-mesh, 12×12×12 k-mesh for the density of states): 11 s on 16 vCPUs (AMD EPYC).", "Together these used 86 vCPU-minutes."]}}